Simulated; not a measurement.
{"formula": "SrVSeO6", "space_group": "P-31c", "property": "lattice thermal conductivity", "of": {"temperature_K": 300}, "method": {"name": "the phonons' Boltzmann equation with three-phonon, four-phonon and isotope scattering but none by spins, and wave-like tunnelling between branches, on forces from r²SCAN", "program": "The DFT code, phono3py 4.13 and FourPhonon 1.3, with our own scripts for the force constants", "known_error": "In our test of r²SCAN near 300 K on 44 crystals that are bonded in three dimensions, it lay typically 13% above single crystals' measured values and 50% above polycrystals', and one in ten was off by a factor of 2. None of those was a metal or a magnet, or held hydrogen."}, "notes": ["The crystal is taken as perfectly ordered, and any mixing of its elements on one kind of site, as in a solid solution, would usually lower the conductivity, and greatly if their masses differ widely.", "The conductivity is a mean over directions, for the perfect lattice as it is at 0 K, whether or not that survives to this temperature.", "The force constants were fitted to the forces in 40 randomly displaced supercells, with Born charges found by perturbation theory with PBEsol+U, on the crystal as relaxed in that, with a U of 2.4 eV on V.", "The strongest bonds set the cubic forces' share, which says little of a loosely held atom.", "The carriers' medians are weighted by the heat that each mode carries, and that of the free path needn't be the product of the other two. These medians follow whichever modes still carry the heat, so more scattering can raise them.", "Branches are counted from the lowest at each wavevector.", "The phonons' mesh has 405 wavevectors, and a listed mode's share of the heat is that of all its equivalent wavevectors together. The modes nearest Γ also stand for the longer waves that the mesh misses, so their shares, and those of the lowest frequencies, depend on the mesh.", "Tunnelling between branches is in the conductivity, and is left out of the shares of the heat and of the medians.", "The heat capacity and the diffusivity too are the vibrations' alone.", "Wavevectors q are in the reciprocal axes of the conventional cell.", "The remaining notes are on the crystal's structure and ground state.", "r²SCAN can choose the wrong magnetic order, or give one to a crystal that really has none."], "caution": "The crystal's structure or ground state is in some doubt; see the notes after the results.", "structure": {"cell": {"a": 4.994, "c": 10.672}, "sites": [["Sr", "2b", 0, 0, 0], ["V", "2c", "1/3", "2/3", 0.25], ["Se", "2d", "2/3", "1/3", 0.25], ["O", "12i", 0.0154, 0.3994, 0.6518]], "relaxed_in": "r²SCAN", "starting_structure": "a calculated one from the Alexandria database"}, "values": {"conductivity_W_per_m_K": 4.4, "conductivity_by_axis_W_per_m_K": {"a": 5.0, "b": 5.0, "c": 3.3}, "isotopically_pure_conductivity_W_per_m_K": 4.5, "conductivity_in_100_nm_grains_W_per_m_K": 3.4, "conductivity_by_axis_within_one_100_nm_grain_W_per_m_K": {"a": 4.1, "b": 4.1, "c": 2.2}, "frequency_below_which_heat_is_carried_in_100_nm_grains_cm-1": {"50%": 74, "90%": 188}, "percent_of_heat_by_the_lowest_three_branches_in_100_nm_grains": 52, "lattice_thermal_diffusivity_mm2_per_s": 1.9, "isochoric_heat_capacity_MJ_per_m3_K": 2.39, "heat_carriers": {"median_free_path_nm": 20, "median_speed_km_per_s": 3.2, "median_lifetime_ps": 6.1, "percent_of_heat_capacity_that_carries_half_the_heat": 1.2}, "frequency_below_which_heat_is_carried_cm-1": {"50%": 69, "90%": 172}, "percent_of_heat_by_frequency_cm-1": {"0 to 50": 23, "50 to 100": 54, "100 to 150": 9, "150 to 200": 7, "200 to 250": 1, "250 to 300": 1, "over 300": 5}, "percent_of_heat_by_branch": {"1": 18, "2": 19, "3": 21, "4": 12, "5": 7, "6": 3, "7 to 54": 20}, "modes_that_carry_the_most_heat": [{"branch": 3, "at": "q = (1/9, 0, 0)", "equivalent_wavevectors": 6, "frequency_cm-1": 63, "speed_km_per_s": 7.0, "lifetime_ps": 13, "percent_of_heat": 8.2}, {"branch": 4, "at": "q = (1/9, 0, 1/5)", "equivalent_wavevectors": 12, "frequency_cm-1": 69, "speed_km_per_s": 6.5, "lifetime_ps": 7.7, "percent_of_heat": 6.8}, {"branch": 3, "at": "q = (0, 0, 1/5)", "equivalent_wavevectors": 2, "frequency_cm-1": 33, "speed_km_per_s": 5.2, "lifetime_ps": 72, "percent_of_heat": 6.2}, {"branch": 2, "at": "q = (1/9, 0, 1/5)", "equivalent_wavevectors": 12, "frequency_cm-1": 38, "speed_km_per_s": 3.9, "lifetime_ps": 13, "percent_of_heat": 4.1}, {"branch": 1, "at": "q = (1/9, 0, 1/5)", "equivalent_wavevectors": 12, "frequency_cm-1": 33, "speed_km_per_s": 3.6, "lifetime_ps": 15, "percent_of_heat": 4.0}, {"branch": 5, "at": "q = (1/9, 0, 2/5)", "equivalent_wavevectors": 12, "frequency_cm-1": 82, "speed_km_per_s": 5.3, "lifetime_ps": 5.4, "percent_of_heat": 2.4}, {"branch": 2, "at": "q = (1/9, 0, 2/5)", "equivalent_wavevectors": 12, "frequency_cm-1": 53, "speed_km_per_s": 3.2, "lifetime_ps": 14, "percent_of_heat": 2.4}, {"branch": 1, "at": "q = (1/9, 0, 2/5)", "equivalent_wavevectors": 12, "frequency_cm-1": 44, "speed_km_per_s": 3.6, "lifetime_ps": 9.3, "percent_of_heat": 2.0}], "heat_capacity_weighted_anharmonic_linewidth_percent_of_frequency": 3.5, "cubic_forces_at_classical_thermal_displacements_percent_of_harmonic": 13, "four_phonon_percent_of_heat_carrying_phonons_scattering": 4, "tunnelling_percent_of_conductivity": 11}, "ground_state": {"method": "r²SCAN", "program": "dft", "energy_above_hull_meV_per_atom": 147, "magnetic_order": "antiferromagnetic"}, "notes_on_the_results": {"notes": ["The forces are those of the antiferromagnetic state that was calculated, at 0 K. Its spins then have less symmetry than the crystal, so the fit averages the force constants over their domains, and misses the harmonic forces by 2.3%. Heat that the spins carry is left out, and so is their scattering of phonons. That scattering would lower the lattice's part, above all where the spins are disordered. In our test at 300 K, MnF₂, MnO and MnTe, and NiO and Fe₂O₃ with a U, came out at 0.7 to 1.4 times their measured conductivities, but Cr₂O₃ at 3.4 times.", "The conductivity would be 4% higher without four-phonon scattering, and unchanged in the relaxation-time approximation.", "Our own correction for the longest sound waves, which phono3py's mesh samples poorly, gives 12% of the conductivity.", "The grains' walls are taken to scatter every phonon. The conductivity in grains includes 0.47 W/(m K) of tunnelling, which was calculated again with the walls' scattering added to the modes' widths. The values by axis within one grain include tunnelling.", "Tunnelling isn't calculated again for the mean values without four-phonon scattering and with one isotope of each element, but is held at 0.47 W/(m K).", "By the fitted force constants, the lowest optical mode at Γ is 72 cm⁻¹, moving the atoms mostly perpendicular to c, with 43% of its kinetic energy on O, 35% on Se and 22% on V; and the lowest mode of the waves that double the cell, at A, is 45 cm⁻¹, moving the atoms mostly perpendicular to c, with 32% of its kinetic energy on O, 26% on Se, 25% on Sr and 17% on V. A mode can be low because its atoms are heavy, so these shares needn't show which atom is held most loosely.", "A separate calculation of its harmonic spectrum, by frozen waves, found no imaginary mode at its own wavevectors.", "The remaining notes are on the crystal's structure and ground state.", "Without a U, the gap in r²SCAN of a compound with moments on an open d shell can be several times too narrow."]}, "run_times": {"this_property": ["Drawing of randomly displaced supercells: 2 s on 4 vCPUs (AMD EPYC).", "r²SCAN single point, 44 runs (spin-polarised): from 49 s (108 atoms, 2×2×2 k-mesh) to 5.5 min (180 atoms, 9 k-points) on 16 vCPUs, summing to 78 min.", "PBEsol+U single point, 2 runs (36 atoms, 24 k-points, spin-polarised): 23 to 24 s each on 4 vCPUs (AMD EPYC).", "PBEsol+U single point (36 atoms, 90 k-points, spin-polarised): 25 s on 16 vCPUs (AMD EPYC).", "PBEsol+U search for the lowest filling of the orbitals (36 atoms, 6 k-points, spin-polarised, light settings): 24 s on 4 vCPUs (AMD EPYC).", "PBEsol+U relaxation (36 atoms, 24 k-points, spin-polarised, 6 steps): 18 s on 16 vCPUs (AMD EPYC).", "PBEsol+U single point with band energies, 3 runs (36 atoms, 90 k-points, spin-polarised): from 37 s (bands at 17 k-points) to 75 s (bands at 79 k-points) on 16 vCPUs (AMD EPYC), summing to 2.8 min.", "PBEsol+U DFPT permittivity and Born charges with their ground state (36 atoms, 60 k-points, further k-points of its own for the field's response, spin-polarised): 3.5 min on 16 vCPUs (AMD EPYC).", "phono3py and FourPhonon, phonon Boltzmann transport with three-phonon scattering and randomly sampled four-phonon processes, after a fit of force constants to given forces (18 atoms, 405 three-phonon q-points): 4.3 min on 16 vCPUs (Intel Xeon).", "Together these used 24 vCPU-hours."]}}